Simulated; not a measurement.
{"formula": "GaNb(PO4)2(SO4)", "space_group": "Cc", "property": "refractive index and optical absorption", "method": {"name": "r²SCAN by independent particles, moved to HSE06's gap, without excitons, local fields, phonons or spin–orbit coupling", "program": "dft", "known_error": "In our tests on 54 crystals with direct gaps over 1.2 eV, it missed the refractive index measured below the gap by 3% on average, while Abbe numbers were about a quarter too high, and absorption near the edge was often only half the measured."}, "notes": ["The onsets share the error of HSE06's gap. In our tests on 35 oxides of early transition metals to which it gave over 4 eV, HSE06's gap was always wider than the measured one, mostly an edge of absorption, by 1.0 eV on average.", "Coordinates of k are in the reciprocal axes of the conventional cell.", "The remaining notes are on the crystal's structure and ground state.", "In a wide-gap oxide of Ti, V, Nb, Ta, Mo or W, the gap in r²SCAN is typically 0 to 15% below the measured edge of absorption, by our tests."], "values": {"refractive_index_at_long_wavelengths": 1.73, "electronic_permittivity": 3.0, "refractive_index_at_589_nm": 1.77, "refractive_index_at_589_nm_by_polarisation": {"at 5° from c": 1.75, "along b": 1.76, "nearly perpendicular to the bc plane": 1.79}, "birefringence_at_long_wavelengths": 0.041, "birefringence_at_589_nm": 0.049, "abbe_number": 27, "onset_of_direct_absorption_at_1_per_μm_eV": 4.46, "onset_above_band_gap_eV": 0.07, "onset_of_direct_absorption_at_10_per_μm_eV": 4.73, "direct_absorption_at_589_nm_per_μm": 0, "efficiency_of_an_ideal_solar_cell_0.5_μm_thick_by_direct_absorption_percent": 0.0}, "structure": {"cell": {"a": 14.793, "b": 8.553, "c": 8.835, "beta": 124.46}, "sites": [["Ga", "4a", -0.0067, 0.2482, -0.0013], ["Nb", "4a", 0.2157, 0.2589, 0.644], ["P", "4a", 0.0944, 0.4709, 0.8119], ["P", "4a", 0.4637, 0.4081, 0.8041], ["S", "4a", 0.2527, 0.1081, 0.3243], ["O", "4a", 0.0393, 0.3662, 0.8701], ["O", "4a", 0.0178, 0.4278, 0.1504], ["O", "4a", 0.0705, 0.1703, 0.4668], ["O", "4a", 0.1493, 0.1725, 0.1762], ["O", "4a", 0.1833, 0.427, 0.4768], ["O", "4a", 0.1658, 0.3689, 0.7686], ["O", "4a", 0.2692, 0.1291, 0.5046], ["O", "4a", 0.2532, 0.0656, 0.8017], ["O", "4a", 0.3413, 0.1763, 0.32], ["O", "4a", 0.3668, 0.3268, 0.7998], ["O", "4a", 0.4642, 0.4202, 0.3368], ["O", "4a", 0.4488, 0.3765, 0.6237]], "relaxed_in": "r²SCAN", "starting_structure": "a calculated one from the Materials Project"}, "ground_state": {"method": "r²SCAN", "program": "dft", "energy_above_hull_meV_per_atom": 23, "magnetic_order": "none"}, "notes_on_the_results": {"notes": ["Every transition is moved up by 1.10 eV, which makes the least direct gap 4.39 eV, as in HSE06. That is also its band gap, to within 0.02 eV.", "The transition across r²SCAN's least direct gap, at the zone-boundary point k = (1, 0, 0), is weak: its Kane energy 2|p|²/m is 0.06 eV, as a mean over polarisations. No transition at that point up to 3.0 eV higher has a mean Kane energy of 1 eV.", "Some polarisation reaches 1 per μm at 4.39 eV, and at 4.58 eV all of them do, a spread of 0.19 eV. The first polarisation lies at 14° from c and the last at 60° from c, 74° apart.", "Up to 11 eV, the mean ε₂, smoothed by 0.1 eV, has peaks of 3.4 at 5.4 eV and 1.3 at 6.8 eV."]}, "run_times": {"this_property": ["HSE06 single point with band energies (34 atoms, 16 k-points, bands at 4 k-points): 75 s on 16 vCPUs (AMD EPYC).", "r²SCAN single point with independent-particle optics, 2 runs (34 atoms, 48 k-points): 31 s (1 k-point for the optics, 63 empty bands) and 7.0 min (110 empty bands, k·p interpolation between the k-points) on 16 vCPUs (AMD EPYC).", "Together these used 2.3 vCPU-hours."]}}